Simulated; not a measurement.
{"formula": "Ba4In6O13", "space_group": "Iba2", "property": "pair of antisites", "of": {"defect": "Ba and In on each other's sites", "charge": 0}, "method": {"name": "r²SCAN supercell, relaxed in a fixed cell", "program": "dft", "known_error": "It wasn't checked against measurement; in our tests larger cells changed it by up to 0.52 eV, and may change it by more where the two atoms aren't neighbours or leave their sites."}, "notes": ["Two nearby atoms of unlike elements, from among Ba and In, were exchanged in a supercell of 92 atoms that repeats every 11.6 Å, and all atoms were relaxed in the fixed cell.", "Only the neutral defect was calculated, though in a crystal with a gap a charged one may cost less.", "An element's sites are numbered in the order in which the structure lists them.", "The remaining notes are on the crystal's structure and ground state.", "The gap of an oxide of Zn, Cd, In or tetravalent Sn in r²SCAN is often half the real one."], "values": {"energy_to_exchange_two_nearby_atoms_eV": 1.55}, "structure": {"cell": {"a": 11.88, "b": 21.009, "c": 5.822}, "sites": [["Ba", "8c", 0.1234, 0.3362, 0], ["Ba", "8c", 0.1313, 0.1559, 0.007], ["In", "8c", 0.1061, 0.4523, 0.5023], ["In", "8c", 0.124, 0.2471, 0.5014], ["In", "8c", 0.1284, 0.0368, 0.5635], ["O", "4a", 0, 0, 0.2895], ["O", "8c", 0.0035, 0.2404, 0.7581], ["O", "8c", 0.0774, 0.4545, 0.8696], ["O", "8c", 0.117, 0.3547, 0.4813], ["O", "8c", 0.1322, 0.1319, 0.4981], ["O", "8c", 0.2195, 0.0351, 0.8968], ["O", "8c", 0.2492, 0.2472, 0.2497]], "relaxed_in": "r²SCAN", "starting_structure": "a calculated one from the Materials Project"}, "ground_state": {"method": "r²SCAN", "program": "dft", "energy_above_hull_meV_per_atom": 32, "magnetic_order": "none"}, "notes_on_the_results": {"notes": ["The cheapest pair is Ba1–In1 (3.79 Å), whose exchange takes 1.55 eV.", "The mean distance to the atoms that were nearest to each site goes from 2.81 to 2.45 Å with In on Ba1's site (7 O, which end at 2.17 to 3.15 Å) and from 2.13 to 2.57 Å with Ba on In1's site (4 O, which end at 2.36 to 2.82 Å). Those atoms are each site's nearest before the swap, and needn't be so afterwards. The distances that shorten by 0.4 Å or more, to under 3.6 Å, are 1 Ba–O from 3.17 to 2.73 Å, 2 In–O from 2.78 to 2.17 Å, 1 Ba–O from 3.63 to 2.93 Å, 2 In–O from 2.91 to 2.22 Å, 1 Ba–O from 3.55 to 3.07 Å, 1 In–O from 3.70 to 2.37 Å and 7 more, which may include new bonds. In all, 2 O move by 0.9 to 1.1 Å.", "The crystal's gap in r²SCAN is 0.88 eV, and the swap leaves no level deep in it, and no free electrons or holes.", "One Ba lies 7.3 Å away, about as far as the supercell reaches, yet its bond to one O, which is 5.1 Å from the defect, goes from 2.83 to 2.71 Å. So the distortion may be that of the defect and its copies together, and a lone one's may differ. A learned potential (PET-OMat) gave DFT its first guesses. It also pushed the atoms around this pair to look for other minima, and the lowest that it reached in that way led DFT to a higher form. Also relaxed: Ba1–In1 (3.79 Å) from a pushed guess, 0.02 eV higher; Ba1–In1 (3.66 Å) from its first guess, 0.05 eV higher; Ba2–In3 (3.60 Å), 0.06 eV higher; Ba1–In1 (3.81 Å) from its first guess, 0.21 eV higher; Ba1–In1 (3.81 Å) from a pushed guess, 0.31 eV higher; Ba1–In3 (3.99 Å) from its first guess, 0.31 eV higher; Ba1–In1 (3.66 Å) from a pushed guess, 0.34 eV higher; Ba2–In1 (3.86 Å) from its first guess, 0.36 eV higher; Ba2–In3 (4.06 Å) from its first guess, 0.42 eV higher; Ba2–In1 (3.86 Å) from a pushed guess, 0.46 eV higher; Ba2–In3 (4.06 Å) from a pushed guess, 0.46 eV higher; Ba2–In3 (4.09 Å), 0.55 eV higher; and 1 more. Further pairs were relaxed only with that potential, which puts Ba2–In3 (3.99 Å), Ba2–In2 (3.59 Å), Ba2–In2 (3.51 Å) and 5 more higher, though it can misrank them."]}, "run_times": {"this_property": ["The learned potential PET-OMat, relaxations of a supercell with an antisite pair (92 atoms, 16 defect positions): 1.7 min on 16 vCPUs (Intel Xeon).", "r²SCAN relaxation in a fixed cell, 16 runs (92 atoms, 9 k-points): from 49 s (6 steps) to 90 s (7 steps) on 16 vCPUs (AMD EPYC), summing to 17 min.", "r²SCAN single point, 35 runs: from 29 s (46 atoms, 64 k-points) to 2.8 min (92 atoms, 32 k-points) on 16 vCPUs (AMD EPYC), summing to 54 min.", "r²SCAN single point (46 atoms, 18 k-points): 55 s on 4 vCPUs (AMD EPYC).", "Together these used 20 vCPU-hours.", "Its runs, timed or not, include those on the perfect crystal."]}}